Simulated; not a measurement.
{"formula": "Ca3SiO5", "space_group": "Cm", "property": "effective masses", "method": {"name": "r²SCAN without spin–orbit coupling or phonons, as the bare bands' conductivity masses, averaged over each edge's carriers at 300 K", "program": "The DFT code and BoltzTraP2 26.3.1", "known_error": "We have no test on bands as narrow as its holes', whose masses depend strongly on the functional, and whose real carriers often hop as small polarons, while in our tests the electrons' masses of 12 semiconductors were 8% off HSE06's."}, "notes": ["A carrier's mass is the harmonic mean over directions.", "The distance to the next band is the least at one k-point, among the states within 0.1 eV of the edge.", "The remaining notes are on the crystal's structure and ground state.", "The gap in r²SCAN is typically 20 to 30% too narrow, by our tests."], "values": {"electron_mass_mₑ": 0.53, "electron_masses_by_direction_mₑ": {"at 13° from c": 0.51, "along b": 0.53, "at 13° from the normal to the bc plane": 0.54}, "electron_density_of_states_mass_mₑ": 0.51, "effective_density_of_conduction_states_at_300_K_per_cm3": 9.3e+18, "conduction_bottom_at": "Γ", "distance_to_the_next_conduction_band_eV": 1.15, "hole_mass_mₑ": 4.5, "hole_masses_by_direction_mₑ": {"at 4° from the normal to the ab plane": 2.2, "along b": 7.2, "at 4° from a": 13}, "hole_density_of_states_mass_mₑ": 5.2, "effective_density_of_valence_states_at_300_K_per_cm3": 2.9e+20, "valence_top_at": "Γ", "distance_to_the_next_valence_band_eV": 0.0}, "structure": {"cell": {"a": 12.198, "b": 7.082, "c": 9.198, "beta": 116.02}, "sites": [["Ca", "2a", 0, 0, 0], ["Ca", "2a", 0.146, 0, 0.614], ["Ca", "2a", 0.4157, 0, 0.352], ["Ca", "4b", 0.1794, 0.2476, 0.3079], ["Ca", "4b", 0.2067, 0.2384, 0.9472], ["Ca", "4b", 0.4219, 0.261, 0.6595], ["Si", "2a", 0.4699, 0, -0.0006], ["Si", "2a", 0.6903, 0, 0.6613], ["Si", "2a", 0.8934, 0, 0.2941], ["O", "2a", 0.0223, 0, 0.2754], ["O", "2a", 0.0526, 0, 0.7849], ["O", "2a", 0.2143, 0, 0.1543], ["O", "2a", 0.2956, 0, 0.5224], ["O", "2a", 0.3206, 0, 0.9004], ["O", "2a", 0.5227, 0, 0.1982], ["O", "2a", 0.7483, 0, 0.5312], ["O", "2a", 0.7667, 0, 0.1289], ["O", "2a", 0.7996, 0, 0.8441], ["O", "4b", 0.0202, 0.3113, 0.9476], ["O", "4b", 0.1077, 0.3141, 0.6426], ["O", "4b", 0.3893, 0.3111, 0.3924]], "relaxed_in": "r²SCAN", "starting_structure": "a calculated one from the Alexandria database"}, "ground_state": {"method": "r²SCAN", "program": "dft", "energy_above_hull_meV_per_atom": 56, "magnetic_order": "none"}, "notes_on_the_results": {"notes": ["The remaining notes are on the crystal's structure and ground state.", "Another structure of this formula, one from the Materials Project in space group P-1, lies 40 meV per atom below the crystal."]}, "run_times": {"this_property": ["r²SCAN single point with band energies, 5 runs (27 atoms, 30 k-points): from 19 s (bands at 46 k-points) to 99 s (bands at 320 k-points) on 16 vCPUs (AMD EPYC), summing to 5.1 min.", "BoltzTraP2, band interpolation and Boltzmann transport (27 atoms, 6 bands, 469 irreducible k-points): 4 s on 4 vCPUs (AMD EPYC).", "Together these used 82 vCPU-minutes."]}}